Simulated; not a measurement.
{"formula": "HfPt2Zn", "space_group": "Fm-3m", "property": "relaxed structure and formation energy", "method": {"name": "r²SCAN", "program": "our DFT code", "known_error": "On alloys and other crystals with few anions or none in our tests, it missed measured formation enthalpies by 0.05 eV per atom and volumes by 1.5% on average. Its competing phases and elements may have used any of our builds. Put on one zero, their energies agreed within 0.13 meV per atom in nine of ten, but about one magnetic run in fifty ended in another state."}, "notes": ["A learned potential took the relaxation's first steps, and DFT finished it. No distortion of lower symmetry was looked for, except any that an order of spins or orbitals brings, so the crystal may be unstable against one.", "The values with spin–orbit coupling rest on a further run, with no atom moved. All the others leave it out. In our tests on six compounds, our DFT code and VASP differed by 0.01 eV per atom on average in the coupling's effect on the formation energy.", "The hull is built from a list of measured and predicted phases of these elements, in the same method. Most of those were relaxed by a learned potential and then loosely by DFT, which in a few left the potential's cell as it was.", "In our tests the cohesive energies of 22 transition metals missed by 0.4 eV per atom on average, and a compound carries its elements' errors in proportion.", "The states at the Fermi level are averaged over about 0.1 eV.", "The formation energy is relative to hcp Hf, fcc Pt and hcp Zn.", "The relaxed crystal is itself among the listed phases, one from the Materials Project."], "values": {"formation_energy_eV_per_atom": -0.924, "energy_above_hull_meV_per_atom": 67, "cohesive_energy_eV_per_atom": 5.72, "band_gap_eV": 0.0, "states_at_fermi_level_per_eV_per_atom": 0.43, "unenhanced_sommerfeld_coefficient_mJ_per_K2_per_mol_of_atoms": 1.01, "density_g_per_cm3": 16.15, "volume_Å3_per_atom": 16.3, "magnetic_order": "none", "formation_energy_with_spin_orbit_eV_per_atom": -0.899, "band_gap_with_spin_orbit_eV": 0.0, "states_at_fermi_level_with_spin_orbit_per_eV_per_atom": 0.44, "dimensions_of_bonding": 3, "is_polar": false, "nearest_neighbours_Å": {"Hf–Pt": 2.77, "Pt–Zn": 2.77}, "neighbours": {"Hf": "8 Pt at 2.77 Å and 6 Zn at 3.19 Å", "Pt": "4 Hf at 2.77 Å, 4 Zn at 2.77 Å and 6 Pt at 3.19 Å", "Zn": "8 Pt at 2.77 Å and 6 Hf at 3.19 Å"}, "lowest_mixture_of_other_formulas": [{"formula": "Hf2Pt3Zn", "space_group": "P4mm", "share_of_atoms": 0.663, "formation_energy_eV_per_atom": -1.046, "structure_is_from": "OQMD"}, {"formula": "Pt7Zn12", "space_group": "Pbam", "share_of_atoms": 0.221, "formation_energy_eV_per_atom": -0.542, "structure_is_from": "the Materials Project"}, {"formula": "HfPt3", "space_group": "P6_3/mmc", "share_of_atoms": 0.116, "formation_energy_eV_per_atom": -1.15, "structure_is_from": "the Materials Project"}], "energy_above_that_mixture_meV_per_atom": 23}, "structure": {"cell": {"a": 6.389}, "sites": [["Hf", "4a", 0, 0, 0], ["Pt", "8c", 0.25, 0.25, 0.25], ["Zn", "4b", 0.5, 0.5, 0.5]], "relaxed_in": "r²SCAN", "before_relaxation": {"source": "a calculated one from the Materials Project", "space_group": "Fm-3m", "cell": {"a": 6.382}, "sites": [["Hf", "4a", 0, 0, 0], ["Pt", "8c", 0.25, 0.25, 0.25], ["Zn", "4b", 0.5, 0.5, 0.5]]}}, "notes_on_the_results": {"notes": ["The crystal lies 67 meV per atom above another structure of this formula, one from OQMD in space group Pmmn. That structure has a formation energy of −0.991 eV per atom and 16.0 Å³ per atom, and is listed with 8 atoms in its primitive cell. On its own mesh of k-points, that structure's gap is zero in r²SCAN.", "No lower state came from starting with parallel spins."]}, "run_times": {"relaxation_and_ground_state": ["The learned potential PET-MAD, first guess at the structure, which DFT may not use (4 atoms): 10 s on 4 vCPUs (Intel Xeon).", "Our DFT code, r²SCAN single point, 4 runs (4 atoms): from 4 s (8×8×8 k-mesh, light settings) to 6 s (8×8×8 k-mesh, spin-polarised, light settings) on 4 vCPUs (Intel Xeon), summing to 20 s.", "Our DFT code, r²SCAN relaxation, 2 runs (4 atoms): 6 s (8×8×8 k-mesh, 4 steps) and 16 s (15×15×15 k-mesh, 5 steps) on 4 vCPUs (Intel Xeon).", "Our DFT code, r²SCAN single point with band energies (4 atoms, 9×9×9 k-mesh, bands at 132 k-points): 7 s on 4 vCPUs (Intel Xeon).", "Our DFT code, r²SCAN single point with density of states (4 atoms, 13×13×13 k-mesh): 11 s on 4 vCPUs (Intel Xeon).", "Our DFT code, r²SCAN+SOC single point with density of states (4 atoms, 13×13×13 k-mesh): 19 s on 16 vCPUs (AMD EPYC).", "Together these used 9.7 vCPU-minutes."]}}